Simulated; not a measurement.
{"formula": "ZnTe", "space_group": "P6_3mc", "property": "point defect", "of": {"defect": "N on Te's site", "site": ["Te", "2b", "1/3", "2/3", 0.4687]}, "method": {"name": "HSE06 supercell at one k-point, with the atoms held where r²SCAN+rVV10 left them after a search in PBEsol, and corrected for its size", "program": "VASP 6.6.1, with our DFT code for the band gap and the permittivities, and pydefect 0.10.1 for the correction"}, "notes": ["Charges from +1 to −1 were calculated, in a supercell of 112 atoms whose images lie 11.4 Å apart. There, at one mean-value k-point, away from Γ, VASP relaxed twelve defect structures with PBEsol, and then, with r²SCAN+rVV10, the best at each charge that the defect held. A relaxation stops, often at its first step in the second functional, once it is predicted to gain under 4 meV more in the first or 8 meV in the second, and that gain is counted. One that runs out of steps may have up to 50 meV left. The size correction (after Kumagai and Oba) uses a static permittivity of 10.2 to 10.3 by axis. Of three sites it is on the one that is lowest at a charge of −1, by 0.01 and 0.03 eV in PBEsol. Its other charges were started only there, and on another site its levels may differ. Of the four sites that Te has, only three were calculated.", "Only the nearest neighbours are listed, so longer bonds may be left out.", "A shallow level's depth isn't the hybrid's own, since the model takes its mass and permittivity from the study in r²SCAN.", "The remaining notes are on the crystal's structure and ground state.", "A crystal with this formula and space group has been made, but this one began from another, predicted structure, and needn't have the same arrangement of atoms.", "The gap in r²SCAN+rVV10 is typically 20 to 30% too narrow, by our tests.", "With spin–orbit coupling a gap in r²SCAN+rVV10 is usually too narrow, so it needn't be nearer the real one than the gap without."], "caution": "Some of these results are doubtful; see the notes after them.", "values": {"host_band_gap_eV": 2.33, "stable_charges": [0, -1], "transition_levels": [{"charges": "0/-1", "above_valence_band_eV": 0.08, "below_conduction_band_eV": 2.24, "kind": "shallow acceptor"}]}, "structure": {"cell": {"a": 4.297, "c": 28.127}, "sites": [["Zn", "2a", 0, 0, 0], ["Zn", "2b", "1/3", "2/3", 0.1248], ["Zn", "2b", "1/3", "2/3", 0.3752], ["Zn", "2b", "1/3", "2/3", 0.7499], ["Te", "2a", 0, 0, 0.0936], ["Te", "2b", "1/3", "2/3", 0.2184], ["Te", "2b", "1/3", "2/3", 0.4687], ["Te", "2b", "1/3", "2/3", 0.8438]], "relaxed_in": "r²SCAN+rVV10", "starting_structure": "a guess, made by putting other elements into another crystal's structure, and relaxing or resizing it with learned potentials"}, "ground_state": {"method": "r²SCAN+rVV10", "program": "our DFT code", "energy_above_hull_meV_per_atom": 0, "magnetic_order": "none"}, "notes_on_the_results": {"notes": ["VASP then ran HSE06 on two of the defect's structures and on the perfect cell, with the atoms held. Those are the states that were stable in r²SCAN or might become so, and the hybrid hasn't tested any other charge. The valence-band top is the perfect cell's highest level, moved by r²SCAN's step from its k-point to the true top, and the gap of 2.3 eV is HSE06's by our DFT code. These values leave out spin–orbit coupling, which narrows the ground state's gap by 0.27 eV.", "As the Fermi level rises through the gap, the defect's charge goes from 0 to −1. (0/−1) is shallow: no deeper state of its hole was found, and a hydrogen-like model with a calculated band mass of 0.63 free-electron masses binds it by roughly 0.082 eV. No positive state was found to be stable in the gap.", "Counting from the valence-band top, the study from r²SCAN+rVV10's energies, in the same gap, has (0/−1) shallow, about 0.082 eV from the valence-band top by a hydrogen-like model.", "At a charge of −1, it has 4 Zn at 1.98 Å, where Te had 4 Zn at 2.63 Å.", "Another form of this crystal is 1 meV per atom lower, so this one may be unstable to a distortion that this supercell can't hold."], "on_the_method": {"known_error": "Only two deep acceptors' levels were checked, which were 0.06 and 0.13 eV deeper than measured."}}, "run_times": {"this_property": ["Our DFT code, r²SCAN single point, 2 runs (16 atoms): 14 s (27 k-points) and 42 s (162 k-points) on 4 vCPUs (AMD EPYC).", "Our DFT code, r²SCAN single point with band energies (16 atoms, 27 k-points, bands at 32 k-points): 18 s on 16 vCPUs (AMD EPYC).", "Our DFT code, r²SCAN single point with band energies (16 atoms, 27 k-points, bands at 3 k-points): 12 s on 4 vCPUs (AMD EPYC).", "Our DFT code, HSE06 single point with band energies (16 atoms, 27 k-points, bands at 1 k-point): 2.3 min on 16 vCPUs (Intel Xeon).", "Our DFT code, r²SCAN single point with band energies (16 atoms, 49 k-points, bands at 4 k-points): 15 s on 4 vCPUs (Intel Xeon).", "Our DFT code, r²SCAN DFPT Γ-point phonons, permittivity and Born charges with their ground state (16 atoms, 49 k-points, 200-point k-mesh for the density and further k-points of its own for the field's response): 2.6 min on 16 vCPUs (Intel Xeon).", "pydefect, finite-size charge corrections, 12 runs: 2 to 4 s each on 4 vCPUs (AMD EPYC), summing to 32 s.", "Its runs, timed or not, include those on the perfect crystal, and the semilocal search for the defect's structures."]}}